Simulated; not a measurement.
{"material": "amorphous SiO₂/largely crystalline HfO₂ with an oxide layer of 50% Al and 50% Mg", "family": "dipole layers between amorphous silica and largely crystalline hafnia", "design": {"dopant": "Al", "codopant": "Mg", "share": 50}, "added_cations_1e14_per_cm2": {"Al": 3.63, "Mg": 3.63}, "method": "Learned potentials made this structure. NEP89 quenched the two films, and PET-MAD relaxed them, and then, with every mass set to 25 u, melted the middle of the stack at 5000 K, held it at 3200 K for 4.5 ps, cooled it to 1400 K in 9 ps and then to 100 K, and relaxed it. r²SCAN at 500 eV (PAW, Γ point, dipole correction) then relaxed it for up to 12 steps, towards 0.12 eV/Å. Atoms tagged 0 stayed where the potentials put them, and those tagged 2 moved as one body. The undoped stacks' and crystalline oxides' values were calculated beforehand in the DFT code, with the same PAW files. A threshold shift is the vacuum step of a blank, which is the same stack with a layer of HfO₂, less this stack's.", "check_against_measurements": "This method missed its check: for six elements, differences between mean shifts were 0.32 V off, where 0.25 was allowed and predicting no change gives 0.44. That supports a large change's direction, and not its size. The other quantities are unchecked. Measured with Al alone, in other stacks: +40 mV for each 10¹⁴/cm² (Suarez-Segovia et al., IEEE Electron Device Letters), and +0.12 V for 0.56 nm of its oxide (Zheng et al., IEEE Transactions on Electron Devices, 2022).", "limits": "There is no silicon channel, gate metal or fixed charge, and the layer was put at the interface by hand. The potentials have no explicit long-range electrostatics. PET-MAD's energies favour large dipoles more than r²SCAN's do, so it probably exaggerates differences between layers. The slab's free faces can set its gap. The melt's height is fixed by an assumed volume for each oxide, which the added thickness mostly repeats.", "note": "This is one small glass. Its step scatters from glass to glass by 0.6 to 1.2 V, depending on the layer, so only the mean of many is a prediction. A state's shares are as the DFT code divides it among the atoms, and another division would give other shares.", "zero_of_the_shifts": "The blank only adds HfO₂ to HfO₂, which should shift nothing, yet its vacuum step lies 0.26 ± 0.05 V from that of the stack with no layer, for an unknown cause. So the zero of these shifts is unsure by about that much, and those from the blank were mostly more negative than the measured ones.", "threshold_shift_of_all_cells_V": {"mean": -0.264, "standard_error": 0.083, "cells": 128, "mean_from_the_stack_with_no_layer": 0.0}, "r2SCAN": {"vacuum_step_hafnia_less_silica_eV": -1.909, "slab_gap_eV": 3.631, "highest_filled_state_shares": {"O": 0.94, "Si": 0.04, "Hf": 0.0, "Mg": 0.02, "Al": 0.0}, "lowest_empty_state_shares": {"O": 0.39, "Si": 0.0, "Hf": 0.61, "Mg": 0.0, "Al": 0.0}, "threshold_shift_V": 0.902, "largest_force_left_eV_per_angstrom": 0.115, "dopants": {"Al": {"effective_coordination_number": 4.12, "oxygen_bond_angstrom": 1.789, "share_of_its_oxygens_on_Si": 0.54, "share_of_its_oxygens_on_Hf": 0.38}, "Mg": {"effective_coordination_number": 3.75, "oxygen_bond_angstrom": 2.009, "share_of_its_oxygens_on_Si": 0.85, "share_of_its_oxygens_on_Hf": 0.15}}, "Si_O_Si_bridges": 39, "oxygens_on_one_Si": 18, "O_O_bonds": 0}, "structure_from_the_learned_potentials": {"cell_angstrom": [10.5, 10.5, 28.0], "elements": "O Si O Si O O O O O O Si O Si O O O O Si O Si O O O Si O O Si O O O O Si Si Si O O Si O Si O O O O O O O Si Si Si O Si O Si Si O Si O O O O Si O Si Si O O O O O O Si O O Hf O O Hf Hf Hf Hf O Hf O O Hf O Hf Hf Hf Hf O Hf O O O Hf O O Hf Hf O O O O O O O O O O O Hf Hf O O O O O Hf O Hf Hf O Hf Hf O O O Hf O O O O O O O Hf O O O O O O O O Mg O Al Mg O O Al O O Al O Al O O O Mg Mg", "tags": "011100111010010010100100011001100000111000110001110100000111101111111011211212222112122221111221122112222122121211212221211211122221121111121211111111111111111111", "positions_angstrom": [[3.092, 1.121, 7.524], [9.722, 7.723, 15.487], [5.305, 5.437, 9.79], [6.564, 10.41, 10.715], [2.183, 6.984, 5.733], [3.866, 6.94, 7.774], [1.844, 2.316, 9.368], [10.348, 8.249, 9.875], [2.513, 1.57, 11.886], [9.058, 6.115, 8.442], [0.53, 9.665, 10.424], [5.565, 9.463, 7.366], [1.804, 0.98, 8.49], [10.475, 5.753, 10.462], [3.583, 2.873, 5.71], [0.832, 9.074, 6.372], [9.171, 3.312, 10.327], [8.568, 6.41, 6.932], [1.82, 10.133, 9.466], [7.041, 9.083, 7.928], [3.903, 4.361, 8.007], [6.726, 4.386, 14.73], [1.005, 6.893, 8.045], [4.42, 4.039, 6.493], [9.868, 6.897, 6.042], [0.743, 9.432, 12.069], [6.372, 8.105, 12.508], [9.535, 0.22, 5.364], [8.294, 2.97, 7.993], [0.556, 8.684, 15.138], [5.188, 0.554, 11.236], [8.001, 0.454, 5.896], [0.483, 0.132, 6.098], [3.167, 1.306, 5.919], [6.786, 10.088, 5.158], [8.024, 4.979, 6.309], [10.23, 3.171, 13.666], [2.822, 7.623, 12.606], [5.442, 4.032, 10.646], [7.524, 7.674, 7.174], [7.779, 2.079, 5.718], [0.487, 0.898, 7.545], [6.81, 9.316, 9.514], [4.274, 5.485, 12.513], [7.997, 10.326, 7.425], [5.934, 3.531, 6.7], [3.774, 6.914, 6.129], [7.901, 2.641, 9.556], [2.426, 2.763, 10.796], [10.018, 0.358, 10.304], [7.532, 3.424, 6.641], [1.159, 3.691, 14.176], [3.947, 5.738, 8.88], [5.308, 9.598, 5.769], [4.627, 8.132, 5.418], [0.841, 7.464, 6.521], [4.285, 0.281, 5.352], [7.625, 1.192, 10.415], [7.186, 9.571, 12.001], [7.409, 6.933, 12.613], [10.252, 4.274, 11.049], [4.343, 5.45, 5.665], [10.358, 6.782, 9.214], [3.853, 6.75, 11.626], [3.923, 3.364, 10.674], [9.111, 3.377, 14.81], [1.252, 3.757, 11.3], [3.08, 6.333, 10.189], [9.644, 4.334, 12.588], [1.712, 0.873, 5.287], [7.622, 3.167, 15.391], [6.414, 3.214, 9.634], [3.787, 3.104, 20.835], [7.0, 8.518, 17.255], [5.387, 3.113, 17.256], [8.988, 8.351, 22.79], [1.722, 8.318, 16.869], [10.284, 3.1, 22.418], [2.373, 8.352, 21.317], [5.036, 3.1, 22.419], [6.508, 10.1, 21.027], [6.377, 4.884, 17.591], [5.133, 7.791, 11.423], [9.037, 6.599, 20.832], [9.308, 10.357, 18.729], [8.987, 1.353, 22.789], [10.284, 6.599, 22.417], [10.286, 10.099, 22.418], [7.622, 1.35, 21.314], [6.51, 1.298, 17.424], [2.666, 8.278, 19.098], [3.878, 3.087, 18.732], [5.156, 4.87, 19.105], [9.036, 10.099, 20.832], [3.739, 8.353, 22.793], [3.843, 6.486, 18.755], [8.236, 8.304, 15.642], [3.738, 4.857, 22.794], [2.372, 4.853, 21.318], [2.776, 2.972, 15.011], [2.527, 6.461, 17.156], [0.929, 4.85, 22.84], [3.738, 1.353, 22.792], [8.988, 4.852, 22.79], [1.259, 6.602, 21.029], [7.819, 4.828, 19.214], [9.038, 3.1, 20.831], [6.181, 8.349, 22.838], [5.078, 6.3, 16.896], [6.51, 3.1, 21.029], [3.38, 10.311, 13.506], [5.036, 10.099, 22.419], [1.598, 1.06, 17.324], [8.274, 8.441, 19.007], [6.18, 1.35, 22.84], [7.94, 3.451, 17.04], [1.259, 3.1, 21.03], [1.259, 10.102, 21.03], [7.623, 4.85, 21.314], [7.872, 1.484, 19.149], [2.371, 1.351, 21.318], [9.184, 6.443, 18.646], [10.311, 1.688, 18.168], [7.622, 8.351, 21.314], [4.199, 9.858, 18.699], [10.324, 4.829, 18.559], [2.52, 1.383, 19.16], [3.787, 10.101, 20.834], [5.035, 6.599, 22.418], [6.508, 6.6, 21.027], [3.788, 6.603, 20.834], [3.871, 4.756, 14.954], [6.961, 1.728, 15.439], [0.93, 8.35, 22.842], [3.16, 7.87, 15.251], [5.593, 10.03, 17.068], [9.205, 3.262, 18.734], [7.66, 6.492, 17.371], [2.684, 2.863, 17.038], [0.93, 1.349, 22.842], [5.322, 8.159, 18.74], [6.18, 4.849, 22.84], [5.054, 1.238, 18.892], [2.909, 9.99, 17.125], [6.151, 3.892, 12.087], [9.046, 0.665, 11.843], [10.184, 1.669, 13.081], [3.804, 8.662, 13.797], [1.415, 0.467, 13.278], [2.702, 4.787, 19.255], [10.267, 7.254, 17.029], [3.701, 6.273, 15.799], [8.043, 10.314, 17.263], [4.302, 2.545, 13.667], [5.122, 4.263, 13.527], [0.475, 9.76, 17.831], [4.113, 1.085, 12.536], [5.528, 8.423, 13.861], [1.673, 1.255, 15.282], [9.876, 6.682, 14.25], [0.878, 7.807, 13.221], [8.315, 5.614, 13.561]]}, "structure_after_r2SCAN": {"cell_angstrom": [10.5, 10.5, 28.0], "elements": "O Si O Si O O O O O O Si O Si O O O O Si O Si O O O Si O O Si O O O O Si Si Si O O Si O Si O O O O O O O Si Si Si O Si O Si Si O Si O O O O Si O Si Si O O O O O O Si O O Hf O O Hf Hf Hf Hf O Hf O O Hf O Hf Hf Hf Hf O Hf O O O Hf O O Hf Hf O O O O O O O O O O O Hf Hf O O O O O Hf O Hf Hf O Hf Hf O O O Hf O O O O O O O Hf O O O O O O O O Mg O Al Mg O O Al O O Al O Al O O O Mg Mg", "tags": "011100111010010010100100011001100000111000110001110100000111101111111011211212222112122221111221122112222122121211212221211211122221121111121211111111111111111111", "positions_angstrom": [[3.092, 1.121, 7.524], [9.865, 7.792, 15.232], [5.348, 5.483, 9.738], [6.608, 10.461, 10.662], [2.183, 6.984, 5.733], [3.866, 6.94, 7.774], [1.865, 2.33, 9.343], [10.295, 8.318, 9.785], [2.553, 1.656, 11.85], [9.058, 6.115, 8.442], [0.525, 9.706, 10.33], [5.565, 9.463, 7.366], [1.804, 0.98, 8.49], [10.475, 5.849, 10.471], [3.583, 2.873, 5.71], [0.832, 9.074, 6.372], [9.199, 3.373, 10.27], [8.568, 6.41, 6.932], [1.856, 10.122, 9.43], [7.041, 9.083, 7.928], [3.903, 4.361, 8.007], [6.867, 4.447, 14.602], [1.005, 6.893, 8.045], [4.42, 4.039, 6.493], [9.868, 6.897, 6.042], [0.742, 9.473, 11.963], [6.451, 8.163, 12.405], [9.535, 0.22, 5.364], [8.294, 2.97, 7.993], [0.676, 8.767, 14.895], [5.218, 0.601, 11.124], [8.001, 0.454, 5.896], [0.483, 0.132, 6.098], [3.167, 1.306, 5.919], [6.786, 10.088, 5.158], [8.024, 4.979, 6.309], [10.348, 3.214, 13.534], [2.898, 7.687, 12.474], [5.489, 4.07, 10.576], [7.524, 7.674, 7.174], [7.779, 2.079, 5.718], [0.487, 0.898, 7.545], [6.844, 9.329, 9.509], [4.405, 5.575, 12.453], [7.997, 10.326, 7.425], [5.934, 3.531, 6.7], [3.774, 6.914, 6.129], [7.921, 2.668, 9.542], [2.46, 2.825, 10.74], [10.056, 0.432, 10.206], [7.532, 3.424, 6.641], [1.27, 3.791, 13.999], [3.947, 5.738, 8.88], [5.308, 9.598, 5.769], [4.627, 8.132, 5.418], [0.841, 7.464, 6.521], [4.285, 0.281, 5.352], [7.674, 1.229, 10.39], [7.234, 9.644, 11.958], [7.492, 7.0, 12.472], [10.281, 4.336, 10.972], [4.343, 5.45, 5.665], [10.339, 6.826, 9.187], [3.941, 6.801, 11.544], [3.957, 3.432, 10.639], [9.277, 3.387, 14.727], [1.295, 3.85, 11.194], [3.102, 6.327, 10.176], [9.686, 4.363, 12.506], [1.712, 0.873, 5.287], [7.75, 3.169, 15.16], [6.418, 3.213, 9.574], [3.947, 3.131, 20.525], [7.095, 8.54, 16.924], [5.48, 3.138, 16.935], [9.148, 8.378, 22.479], [1.854, 8.343, 16.641], [10.445, 3.126, 22.108], [2.533, 8.379, 21.007], [5.197, 3.127, 22.109], [6.668, 10.127, 20.717], [6.5, 4.917, 17.245], [5.196, 7.866, 11.331], [9.197, 6.626, 20.522], [9.405, 10.376, 18.416], [9.148, 1.38, 22.479], [10.444, 6.626, 22.107], [10.446, 10.126, 22.108], [7.782, 1.377, 21.004], [6.638, 1.327, 17.123], [2.797, 8.312, 18.796], [4.019, 3.124, 18.426], [5.304, 4.912, 18.771], [9.197, 10.126, 20.522], [3.899, 8.38, 22.483], [4.0, 6.526, 18.458], [8.371, 8.355, 15.346], [3.898, 4.884, 22.483], [2.532, 4.88, 21.008], [2.868, 3.018, 14.8], [2.654, 6.47, 16.905], [1.089, 4.877, 22.53], [3.898, 1.38, 22.482], [9.148, 4.878, 22.48], [1.42, 6.629, 20.718], [7.946, 4.861, 18.901], [9.198, 3.127, 20.521], [6.341, 8.376, 22.527], [5.228, 6.395, 16.597], [6.67, 3.126, 20.719], [3.461, 10.353, 13.366], [5.196, 10.126, 22.108], [1.704, 1.085, 17.068], [8.383, 8.461, 18.692], [6.34, 1.377, 22.53], [8.004, 3.384, 16.818], [1.419, 3.127, 20.72], [1.419, 10.129, 20.719], [7.783, 4.877, 21.004], [8.003, 1.495, 18.858], [2.532, 1.378, 21.008], [9.297, 6.463, 18.336], [10.415, 1.705, 17.866], [7.782, 8.378, 21.004], [4.33, 9.918, 18.39], [10.434, 4.853, 18.223], [2.681, 1.385, 18.872], [3.947, 10.128, 20.524], [5.196, 6.626, 22.108], [6.668, 6.626, 20.717], [3.948, 6.63, 20.523], [3.997, 4.767, 14.806], [7.072, 1.741, 15.113], [1.09, 8.377, 22.531], [3.248, 7.918, 15.057], [5.702, 10.065, 16.76], [9.335, 3.287, 18.44], [7.799, 6.509, 17.035], [2.772, 2.893, 16.804], [1.09, 1.376, 22.532], [5.448, 8.213, 18.459], [6.34, 4.876, 22.53], [5.211, 1.278, 18.598], [3.027, 10.037, 16.834], [6.252, 3.95, 11.993], [9.114, 0.652, 11.791], [10.281, 1.718, 12.949], [3.898, 8.721, 13.63], [1.476, 0.464, 13.168], [2.852, 4.816, 18.959], [10.399, 7.297, 16.757], [3.815, 6.325, 15.549], [8.147, 10.338, 16.947], [4.431, 2.578, 13.53], [5.228, 4.301, 13.414], [0.6, 9.787, 17.584], [4.175, 1.142, 12.423], [5.616, 8.456, 13.774], [1.749, 1.313, 15.05], [10.019, 6.724, 14.021], [0.963, 7.811, 12.995], [8.419, 5.696, 13.399]]}, "run_times": ["melt and quench of 2 cells with the learned potential PET-MAD, 64 runs (162 atoms): 2,383 to 5,736 s each on 4 vCPUs (AMD EPYC, Intel Xeon).", "r²SCAN relaxation, 128 runs (162 atoms): 90 to 1,083 s each on 16 vCPUs (AMD EPYC, Intel Xeon).", "HSE06 single point, 4 runs (162 atoms): 473 to 665 s each on 16 vCPUs (AMD EPYC, Intel Xeon)."]}